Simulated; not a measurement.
{"formula": "Li2PaTiSe4", "space_group": "P2/m", "property": "relaxed structure and formation energy", "method": {"name": "r²SCAN", "program": "dft", "known_error": "On compounds of Pa to Cm in our tests, with or without rVV10, it missed over 50 measured formation enthalpies by 0.07 to 0.08 eV per atom and 147 volumes by 2.2% on average. Its competing phases and elements may have used any of our builds. Put on one zero, their energies agreed within 0.13 meV per atom in nine of ten, but about one magnetic run in fifty ended in another state."}, "notes": ["A learned potential took the relaxation's first steps, and DFT finished it. No distortion of lower symmetry was looked for, except any that an order of spins or orbitals brings, so the crystal may be unstable against one.", "The values with spin–orbit coupling rest on a further run, with no atom moved and the spins started along c. All the others leave it out. With Pa to Cm we haven't tested the coupling's effect on the formation energy against measurement, and it can differ much between functionals and between programs.", "The hull is built from a list of measured and predicted phases of these elements, in the same method. Most of those were relaxed by a learned potential and then loosely by DFT, which in a few left the potential's cell as it was.", "In our tests the cohesive energies of 22 transition metals missed by 0.4 eV per atom on average, and a compound carries its elements' errors in proportion.", "In our tests the cohesive energies of Th to Cm missed by up to 1 eV per atom.", "A label such as Li1 counts that element's sites, in the structure's order.", "Our list of phases has no other structure of this formula, so none was compared.", "Few compounds of Pa have been made, so a missing competing phase is likelier than usual.", "A partly filled 5f shell has several states in r²SCAN, and a calculation can end in one that is up to 0.1 eV per atom above the lowest, with another gap and another ranking of the magnetic orders.", "The moments on protactinium are the spins alone, without the orbital moment, which opposes the spin and is usually as large or larger. The real moments on protactinium, and their order, may be quite different, or they may vanish.", "Protactinium has no stable isotope, so this crystal is radioactive.", "r²SCAN can give a metal moments that are too large, or that the real one lacks, and can choose the wrong order."], "caution": "Some of these results are doubtful; see the notes after them.", "values": {"formation_energy_eV_per_atom": -1.491, "energy_above_hull_meV_per_atom": 0, "cohesive_energy_eV_per_atom": 4.53, "band_gap_eV": 0.0, "states_at_fermi_level_per_eV_per_atom": 0.04, "unenhanced_sommerfeld_coefficient_mJ_per_K2_per_mol_of_atoms": 0.09, "density_g_per_cm3": 5.88, "volume_Å3_per_atom": 21.49, "magnetic_order": "antiferromagnetic", "kind_of_order_is_decided_in_this_method": true, "net_moment_μB_per_formula_unit": 0.0, "formation_energy_with_spin_orbit_eV_per_atom": -1.491, "band_gap_with_spin_orbit_eV": 0.0, "states_at_fermi_level_with_spin_orbit_per_eV_per_atom": 0.04, "dimensions_of_bonding": 3, "is_polar": false, "nearest_neighbours_Å": {"Li–Se": 2.72, "Ti–Se": 2.72, "Pa–Se": 2.82}, "neighbours": {"Li1": "6 Se (2 at 2.80 and 4 at 2.86 Å) [LiSe₆ octahedron, angles 86 to 94°]", "Li2": "6 Se (2 at 2.72 and 4 at 2.73 Å) [LiSe₆ octahedron, angles 86 to 94°]", "Pa": "6 Se (2 at 2.82 and 4 at 2.86 Å) [PaSe₆ octahedron, angles 86 to 94°]", "Ti": "6 Se (4 at 2.72 and 2 at 2.74 Å) [TiSe₆ octahedron, angles 86 to 94°]", "Se1": "3 Li (2 at 2.73 and 1 at 2.80 Å), 1 Ti at 2.74 Å and 2 Pa at 2.86 Å", "Se2": "3 Li (1 at 2.72 and 2 at 2.86 Å), 2 Ti at 2.72 Å and 1 Pa at 2.82 Å"}, "shortest_distances_of_other_pairs_Å": {"Li–Li": 3.87, "Pa–Ti": 3.87, "Pa–Pa": 3.9, "Ti–Ti": 3.9, "Li–Pa": 3.99, "Li–Ti": 3.99}, "lowest_mixture_of_other_formulas": [{"formula": "Li2PaSe3", "space_group": "Fddd", "share_of_atoms": 0.75, "formation_energy_eV_per_atom": -1.561, "structure_is_by_analogy": true}, {"formula": "TiSe", "space_group": "P-6m2", "share_of_atoms": 0.25, "formation_energy_eV_per_atom": -1.281, "structure_is_by_analogy": true}], "energy_above_that_mixture_meV_per_atom": 0}, "structure": {"cell": {"a": 6.675, "b": 3.899, "c": 6.963, "beta": 108.41}, "sites": [["Li", "1a", 0, 0, 0], ["Li", "1e", 0.5, 0.5, 0], ["Pa", "1f", 0, 0.5, 0.5], ["Ti", "1g", 0.5, 0, 0.5], ["Se", "2m", 0.2648, 0, 0.7583], ["Se", "2n", 0.2682, 0.5, 0.2581]], "relaxed_in": "r²SCAN", "before_relaxation": {"source": "a calculated one from the Alexandria database", "space_group": "P2/m", "cell": {"a": 6.589, "b": 3.902, "c": 6.991, "beta": 108.39}, "sites": [["Li", "1a", 0, 0, 0], ["Li", "1e", 0.5, 0.5, 0], ["Pa", "1f", 0, 0.5, 0.5], ["Ti", "1g", 0.5, 0, 0.5], ["Se", "2m", 0.2674, 0, 0.7584], ["Se", "2n", 0.2683, 0.5, 0.2561]]}}, "notes_on_the_results": {"notes": ["The states at the Fermi level are averaged over about 0.1 eV. Its bands overlap so little that this average may be what gives it most of them, so they and the Sommerfeld coefficient are only rough.", "Through its 6 Se, Li1 shares edges with 6 Li, 4 Pa and 2 Ti, and corners with 6 Ti. Through its 6 Se, Li2 shares edges with 6 Li, 2 Pa and 4 Ti, and corners with 6 Pa. Through its 6 Se, Pa shares edges with 6 Li, 2 Pa and 4 Ti, and corners with 6 Li. Through its 6 Se, Ti shares edges with 6 Li, 4 Pa and 2 Ti, and corners with 6 Li.", "The formation energy is relative to bcc Li, tetragonal Pa, ω-Ti (lower in r²SCAN than its usual form) and trigonal Se.", "Any gap is under 0.05 eV, as the valence and conduction bands touch or nearly do. r²SCAN puts the filled 5f levels of protactinium too high and the empty ones too low, which can close a gap.", "With spin–orbit coupling it has no gap, as the valence and conduction bands touch. Without it there is none, as they touch.", "Its bands, in r²SCAN, touch or overlap only slightly, and that functional can close a real gap."]}, "run_times": {"relaxation_and_ground_state": ["The learned potential PET-MAD, first guess at the structure, which DFT may not use (8 atoms): 11 s on 4 vCPUs (AMD EPYC).", "r²SCAN single point, 7 runs (8 atoms): from 17 s (200 k-points, light settings) to 34 s (200 k-points, spin-polarised, light settings) on 4 vCPUs (Intel Xeon), summing to 3.1 min.", "r²SCAN single point, 16 runs (spin-polarised): from 5 s (8 atoms, 224 k-points, light settings) to 35 s (16 atoms, 280 k-points) on 16 vCPUs, summing to 5.2 min.", "r²SCAN relaxation, 2 runs (8 atoms, spin-polarised): 11 s (120 k-points, 5 steps) and 20 s (240 k-points, 2 steps) on 16 vCPUs (Intel Xeon).", "r²SCAN single point with band energies, 3 runs (16 atoms, 280 k-points, spin-polarised): from 31 s (bands at 15 k-points) to 1.8 min (bands at 218 k-points) on 16 vCPUs (Intel Xeon), summing to 3.0 min.", "r²SCAN single point with density of states (16 atoms, 70 k-points, 560-point k-mesh for the density of states, spin-polarised): 34 s on 16 vCPUs (Intel Xeon).", "r²SCAN+SOC single point with density of states (16 atoms, 70 k-points, 560-point k-mesh for the density of states): 6.4 min on 16 vCPUs (AMD EPYC).", "r²SCAN+SOC single point with band energies (16 atoms, 70 k-points, bands at 14 k-points): 67 s on 16 vCPUs (Intel Xeon).", "Together these used 4.7 vCPU-hours."]}}